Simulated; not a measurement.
{"formula": "Mn2V2O7", "space_group": "C2/m", "property": "barrier to an ion's migration", "of": {"ion": "Mn", "charge": 2, "mechanism": "vacancy", "path": "the easiest"}, "method": {"name": "HSE06 in a supercell, on paths from nudged elastic bands in the learned potential PET-OMat", "program": "The DFT code, with UPET 0.3.1 and ASE 3.30 for the paths", "known_error": "In our tests on 21 barriers of charged defects in insulators, nearly all of them vacancies, HSE06 missed the measured one by 0.16 eV on average and was too low in 17, where r²SCAN missed by 0.13 eV; none of those tests was on a magnet."}, "notes": ["The barrier is the least energy, above the lowest form of one isolated vacancy, at which the hops that were found join into an endless path. The energy to make the vacancy, its binding to other defects, and zero-point motion are left out.", "The potential's own figures come from structures that the learned potential PET-OMat relaxed and DFT didn't. The potential was trained on PBE, and has no notion of charge.", "HSE06 samples the supercell's whole zone with one special k-point.", "Within one search, any second potential only recalculates the energies, with no atom moved, and its figures aren't given here.", "The search follows a limited number of forms and hops, and can miss a lower path.", "Fixed settings of the search for hops, unless a run says otherwise: BFGS relaxes the defect's forms to 0.015 eV/Å or for 150 steps, whichever comes first. Each hop is first relaxed halfway along, in up to 5 of the roomiest ways past the atoms in between. Only hops that may bear on a barrier, and a few more, get a band, by one of those ways. Another way gets one only if its middle lies below that band's top, so a lower way can be missed. A band starts with 5 to 9 images between its ends, and has springs of 1 eV/Å² and the improved tangent. FIRE moves it to 0.3 eV/Å or for 25 steps, and then, with its top image climbing and looser limits for the others, to 0.04 eV/Å or for 80 steps. A band that passes a resting place is split there. A top image that hasn't settled is then moved on its own, by BFGS. A hop is given up if its ends relax to other places, if over 0.12 eV/Å is left on its top image, or if an atom jumps over 2.2 Å between images. In a larger cell BFGS relaxes each form and saddle to 0.01 eV/Å or for 110 steps, with a saddle kept from moving along its unstable mode, or along its band if none is found. It counts as lost there if its fastest atom's distance to one of its 4 nearest neighbours changes by over 0.3 Å. Any band still running 120 minutes into the search is stopped, and so is any relaxation at 180 minutes.", "Fixed settings of the denser bands in PET-OMat: up to 12 hops that still have no saddle, and may decide the easiest path or the barrier that was asked for, get such bands from two starts, and keep the lower. Those have 7 to 35 images between their ends, whatever number the run has set, and springs of 5 eV/Å². FIRE moves them whole for up to 250 steps, and only then do their top images climb, by BFGS. They are given up 220 minutes into the search, and in this potential the search's other two limits on time are 180 minutes longer than usual.", "Fixed settings of DFT's correction of a hop: it takes up to 10 quasi-Newton steps, which start from the potential's force constants and move no atom over 0.2 Å. They end once the next is predicted to change the energy by under 0.02 eV, or 0.06 after the last that is allowed, and that change is added. A saddle whose first forces reach 0.15 eV/Å (rms) is also tested by a step off it, if any step is left. HSE06 takes its own such steps after the semilocal functional's, from that one's geometry and force constants wherever it has settled the cell.", "The remaining notes are on the crystal's structure and ground state.", "In our tests on oxides of divalent Mn or Ni, the gap in r²SCAN with a U was mostly too narrow, by up to 1.8 eV.", "r²SCAN+U can choose the wrong magnetic order, or give one to a crystal that really has none."], "caution": "Some of these results are doubtful; see the notes after them.", "values": {"barrier_eV": 0.86, "path_crosses_the_crystal": "along a", "hops_calculated_in_DFT": [{"between": "two Mn sites", "length_Å": 3.46, "direction": "in the ab plane", "saddle_above_the_lowest_form_eV": 0.86}], "neighbours_of_the_moving_ion": {"at_the_limiting_saddle": "3 O at 1.91 to 2.09 Å", "nearest_other_atom_there": "O at 2.83 Å", "nearest_O_there_had_they_not_moved": "1.29 to 2.90 Å", "nearest_O_when_it_is_on_its_lattice_site": "6 at 2.10 to 2.25 Å"}, "by_the_learned_potential_alone": {"barrier_without_size_correction_eV": null, "energies_along_the_limiting_hop_without_size_correction_eV": [0.07, 0.2, 0.41, 0.44, 0.73, 0.44, 0.34, 0.16, 0.01], "limiting_hop_bows_by_Å": 0.4}}, "structure": {"cell": {"a": 6.583, "b": 8.743, "c": 4.983, "beta": 102.82}, "sites": [["Mn", "4g", 0, 0.311, 0], ["V", "4i", 0.2394, 0, 0.4013], ["O", "2c", 0, 0, 0.5], ["O", "4i", 0.4134, 0, 0.7189], ["O", "8j", 0.2324, 0.1624, 0.21]], "relaxed_in": "r²SCAN+U (U = 1.7 eV on Mn and 1 eV on V)", "starting_structure": "a measured one from the Crystallography Open Database"}, "ground_state": {"method": "r²SCAN+U", "program": "dft", "energy_above_hull_meV_per_atom": 0, "magnetic_order": "ferromagnetic"}, "notes_on_the_results": {"notes": ["The supercell has 55 atoms and repeats every 8.7 Å, with the crystal's lattice held. The vacancy is made by removing Mn²⁺, against a uniform background charge, so no polaron goes with it. The lattice is r²SCAN+U's, and HSE06's own could give another barrier. The potential has no notion of charge, so its own energies may be those of another charge.", "In PET-OMat the perfect supercell is slightly unstable: relaxed from small random shifts, its atoms end up to 0.36 Å from their sites, and its energy falls by 1.7 meV per atom, or 0.09 eV in all. The hops are those of the distorted supercell, with one of each kind standing for the rest, though sites that should be alike differ by 0.07 eV.", "The barrier isn't corrected for the strain between the defect and its periodic copies, which is often worth 0.1 eV. The potential's correction, from a cell of 275 atoms (16.4 Å), wasn't applied, since its energies shift there against each other by up to 0.31 eV, which is more than strain would explain, so the cell's size may matter more than usual. With the larger cell's energies, the potential's own barrier would go from 0.73 to 1.04 eV. No elastic band was run there, and its forms and saddles were only relaxed again, so one of them may have turned into another. By a sum over point charges, the charge's interaction with its copies makes the barrier too high by about 0.9 eV divided by the static permittivity, which wasn't calculated.", "For comparison, r²SCAN+U by the DFT code puts the limiting saddle 0.98 eV above the same form of the vacancy, in the same supercell, where HSE06 has 0.86.", "The supercell's net moment is 45.0 μB with the vacancy at rest, and 45.0 at the saddle, where the moving Mn has 3.9. Each was started from one pattern of spins, and other states of the spins or orbitals, which weren't searched, could shift the barrier.", "On the vacancy as r²SCAN+U had relaxed it, HSE06 found forces of 0.57 eV/Å (rms), and took 2 steps, which moved atoms by up to 0.06 Å. On the saddle as r²SCAN+U had relaxed it, HSE06 found forces of 0.60 eV/Å (rms), and took 2 steps, which moved atoms by up to 0.08 Å.", "Of 7 candidate hops, the potential has a finished band for 3. With no correction for the cell's size, it has the limiting hop's top at 0.73 eV. The lowest hops that this calculation left to the potential are one of 3.30 Å along b, with its top at 1.12 eV; one of 4.98 Å along c, at 1.21 eV. Those with no finished band include one of 5.47 Å along ⟨110⟩, whose roughly relaxed middle lies at 2.50 eV.", "The potential's own barrier has no value, since the top of a hop that may decide the barrier changes from 0.73 to 1.04 eV between supercells of 55 and 275 atoms. Taken as they stand, its energies give 0.73 eV in this supercell. PET-OMat learned the oxides and fluorides of Mn and V with a Hubbard U. PET-OMat takes no spins as input, and learned mostly from parallel ones.", "The remaining notes are on the crystal's structure and ground state.", "The gap depends on the magnetic order: on the k-points of the final runs in r²SCAN+U, an order with opposed spins at +0.5 meV per Mn has a gap about 0.3 eV wider than the given order's."]}, "run_times": {"this_property": ["PBEsol+U single point (11 atoms, 3×3×3 k-mesh, spin-polarised): 6 s on 4 vCPUs (Intel Xeon 6975P-C).", "HSE06 single point, 9 runs (spin-polarised): from 12 s (11 atoms, 36 k-points) to 2.0 min (54 atoms, 1 k-point, charged cell) on 16 vCPUs, summing to 12 min.", "r²SCAN+U single point, 12 runs (spin-polarised): from 9 s (11 atoms, 36 k-points) to 50 s (54 atoms, 1 k-point, charged cell) on 4 vCPUs, summing to 7.2 min.", "The learned potential PET-OMat, relaxations and nudged elastic bands for a vacancy's hops, then single points of the smaller cell in MACE-MPA-0 (54 atoms, at least 3 paths, minima and saddles relaxed again with 274 atoms): 11 min on 16 vCPUs (AMD EPYC).", "The learned potential PET-OMat, finite-difference Hessian to precondition DFT's steps, 2 runs (54 atoms): 41 to 44 s each on 4 vCPUs (AMD EPYC).", "Together these used 6.5 vCPU-hours."]}}